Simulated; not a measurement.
{"formula": "CsCdP", "space_group": "P4/nmm", "property": "spin–orbit splittings at the band edges", "method": {"name": "r²SCAN with spin–orbit coupling", "program": "dft", "known_error": "In our tests on 11 semiconductors with no atom heavier than tellurium, r²SCAN's split-off energies were typically 5% under the measured ones (in Carrier and Wei, arXiv:cond-mat/0403409), while its gaps are usually too narrow, and its spin splittings have had only one test against measurement (Sakano et al., arXiv:1205.3005)."}, "notes": ["The bands, and so the gap, were made self-consistent with spin–orbit coupling, with no atom moved.", "The crystal has an inversion, which with time reversal keeps every level twofold, so no band's spins are split."], "caution": "The crystal's structure or ground state is in some doubt; see the notes after the results.", "structure": {"origin_choice": 2, "cell": {"a": 4.526, "c": 8.504}, "sites": [["Cs", "2c", 0.25, 0.25, 0.3557], ["Cd", "2a", 0.75, 0.25, 0], ["P", "2c", 0.25, 0.25, 0.8216]], "relaxed_in": "r²SCAN+rVV10", "starting_structure": "a calculated one, made by putting other elements into a structure from the Materials Project or the Crystallography Open Database and relaxing it with the learned potential PET-OMat"}, "values": {"r²SCAN_gap_without_the_coupling_eV": 0.67, "r²SCAN_gap_with_the_coupling_eV": 0.65, "valence_top_at": "Z", "conduction_bottom_at": "Γ", "valence_spin_splitting_meV": 0, "valence_spin_splitting_coefficient_α_eV_Å": 0, "conduction_spin_splitting_meV": 0, "conduction_spin_splitting_coefficient_α_eV_Å": 0}, "ground_state": {"method": "r²SCAN+rVV10", "program": "dft", "energy_above_hull_meV_per_atom": 0, "magnetic_order": "none"}, "notes_on_the_results": {"notes": ["Without the coupling, neither edge is a threefold level that lies clear of the other bands, so no split-off energy is given.", "The remaining notes are on the crystal's structure and ground state.", "The crystal's strongest bonds, judged by their lengths, formed layers before its relaxation, and now form a three-dimensional network.", "At its size, the gap in r²SCAN+rVV10 is typically 20 to 40% too narrow, by our tests, and can be under half the real one."]}, "run_times": {"this_property": ["r²SCAN single point, 2 runs (6 atoms): 8 s (192 k-points) and 9 s (75 k-points) on 4 vCPUs (Intel Xeon).", "r²SCAN single point with band energies, 2 runs (6 atoms, 128 k-points): 8 s (bands at 6 k-points) and 19 s (bands at 92 k-points) on 4 vCPUs (Intel Xeon).", "r²SCAN+SOC single point with band energies (6 atoms, 100 k-points, with a search for the band edges over many further k-points): 9 s on 16 vCPUs (Intel Xeon).", "Together these used 5.3 vCPU-minutes."]}}